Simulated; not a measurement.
{"formula": "CaSc2O4", "space_group": "Cmcm", "property": "point defect", "of": {"defect": "Ca vacancy"}, "method": {"name": "HSE06 supercell at one k-point, with the atoms held where r²SCAN left them after a search in PBEsol, and corrected for its size", "program": "VASP 6.6.1, with our DFT code for the band gap and the permittivities, and pydefect 0.10.1 for the correction", "known_error": "This sort of defect wasn't checked systematically, but donors' levels deeper than 0.1 eV were 0.3 eV from measured ones on average, and anion vacancies' 0.5 eV; it binds localised holes less deeply than our study in r²SCAN, by up to 2 eV in the widest gaps."}, "notes": ["Charges from +4 to −2 were calculated, in a supercell of 98 atoms whose images lie 10.3 Å apart. There, at one mean-value k-point, away from Γ, VASP relaxed 39 defect structures with PBEsol, and then, with r²SCAN, the best at each charge that the defect held. A relaxation stops, often at its first step in the second functional, once it is predicted to gain under 4 meV more in the first or 8 meV in the second, and that gain is counted. One that runs out of steps may have up to 50 meV left. The size correction (after Kumagai and Oba) uses a static permittivity of 18 to 23 by axis.", "At a charge of 0 or above, the vacancy's holes can bond the anions around it in many ways. So further starting structures brought those anions together, or moved one towards the empty site. The most promising new structures, if any, were also relaxed in r²SCAN, and count where it finds them clearly lower. A still lower one isn't ruled out.", "Only the nearest neighbours are listed, so longer bonds may be left out.", "The remaining notes are on the crystal's structure and ground state.", "The gap in r²SCAN is typically 20 to 30% too narrow, by our tests."], "caution": "Some of these results are doubtful; see the notes after them.", "structure": {"cell": {"a": 3.111, "b": 10.277, "c": 10.363}, "sites": [["Ca", "4c", 0, 0.1121, 0.25], ["Sc", "8f", 0, 0.3663, 0.0724], ["O", "4a", 0, 0, 0], ["O", "4c", 0, 0.4505, 0.25], ["O", "8f", 0, 0.2657, 0.61]], "relaxed_in": "r²SCAN", "starting_structure": "a calculated one from the Alexandria database"}, "values": {"host_band_gap_eV": 4.49, "stable_charges": null, "transition_levels": [{"charges": "+4/+1", "above_valence_band_eV": null, "below_conduction_band_eV": null}, {"charges": "+1/0", "above_valence_band_eV": 0.97, "below_conduction_band_eV": 3.52}, {"charges": "0/-2", "above_valence_band_eV": 1.25, "below_conduction_band_eV": 3.23}]}, "ground_state": {"method": "r²SCAN", "program": "our DFT code", "energy_above_hull_meV_per_atom": 16, "magnetic_order": "none"}, "notes_on_the_results": {"notes": ["VASP then ran HSE06 on seven of the defect's structures and on the perfect cell, with the atoms held. Those are the states that were stable in r²SCAN or might become so, and the hybrid hasn't tested any other charge. The valence-band top is the perfect cell's highest level, moved by r²SCAN's step from its k-point to the true top, and the gap of 4.5 eV is HSE06's by our DFT code.", "The study in r²SCAN has these doubts. The closed shell at a charge of +2 came out unstable beside a stable open one, from whose structure it wasn't started. So a lower form or spin of it may have been missed, and its energy and levels aren't settled. There is only a bound on the energy at a charge of +3, so the levels on either side aren't settled. By this method a hole also traps itself in the perfect crystal, by 0.48 eV, so no more than the rest of its depth binds it to the defect. The hybrid ran only on its structures, so a level beside a charge of +2 isn't settled here either.", "As the Fermi level rises through the gap, the defect's charge seems to go from +4 to +1, then 0, then −2. (+4/+1) isn't settled: at a charge of +3, its electron might trap itself in so polar a crystal, and no distortion that would trap it was calculated. Whatever that state's energy, the charges +4 and +2 cross 0.26 eV above the valence-band top and 4.23 eV below the conduction-band bottom. The charge of +1 may not be stable at all, since the state at a charge of +3 may lie lower. (+1/0) lies 0.97 eV above the valence-band top and 3.52 eV below the conduction-band bottom. (0/−2) lies 1.25 eV above the valence-band top and 3.23 eV below the conduction-band bottom. It takes more than one electron at once, but there the charge −1 lies 0.09 eV higher, so near that a negative U isn't shown.", "Counting from the valence-band top, the study from r²SCAN's energies, in the same gap, has (+4/+1) unsettled at 0.08 eV; (+1/0) at 0.87 eV; (0/−1) unsettled at 0.88 eV; (−1/−2) at 1.38 eV. That study's energy at a charge of −1 isn't plain r²SCAN's, whose self-interaction tends to spread a carrier. The trapped hole's energy is taken from its orbital, as calculated in the same structure without that carrier. Not all of that study's levels are settled.", "At a charge of −2, its 6 nearest O (at first 2.28 to 2.47 Å away) move about 0.1 Å outwards. At a charge of 0, its 6 nearest O (at first 2.28 to 2.47 Å away) move by up to 0.1 Å outwards and 0.4 Å inwards, and two O have formed a bond of 1.51 Å. At a charge of +1, with one unpaired electron and 96% of the atoms' spin on two O, its 6 nearest O (at first 2.28 to 2.47 Å away) move by up to 0.1 Å outwards and 0.5 Å inwards, and two O have formed a bond of 1.34 Å. At a charge of +4, one O atom nearby moves 3.0 Å, into the empty site, and then has 2 O at 1.47 Å, and 5 atoms have between them formed 3 O–O bonds of 1.47 to 1.51 Å.", "At a charge of +1, HSE06 leaves a force of 1.4 eV/Å, net of any in the perfect cell, on an atom, so that state might gain up to some tenths of an eV by relaxing. With self-interaction taken out, the study in r²SCAN traps a hole 1.38 eV from the valence-band top, at a charge of −1. Methods can differ by half an eV or more on such a carrier, even on one structure.", "These further numbers aren't settled. By HSE06's own states, at +4, +2, +1, 0, −1 and −2, (+4/+1) lies 0.20 eV above the valence-band top.", "HSE06 often makes so wide a gap too narrow, by a few tenths of an eV or, in the widest, by over 2 eV, so levels may lie further from one edge or both than is given, and one just inside the true gap may be missed.", "The remaining notes are on the crystal's structure and ground state.", "The crystal lies 16 meV per atom above another structure of this formula, a measured one (COD 1528585) in space group Pnma."]}, "run_times": {"this_property": ["Our DFT code, r²SCAN single point (14 atoms, 80 k-points): 13 s on 4 vCPUs (AMD EPYC).", "Our DFT code, HSE06 single point (14 atoms, 48 k-points): 42 s on 16 vCPUs (AMD EPYC).", "Our DFT code, r²SCAN single point with band energies (14 atoms, 108 k-points, bands at 4 k-points): 12 s on 4 vCPUs (AMD EPYC).", "Our DFT code, r²SCAN DFPT Γ-point phonons, permittivity and Born charges with their ground state (14 atoms, 80 k-points, further k-points of its own for the field's response): 26 s on 16 vCPUs (AMD EPYC).", "pydefect, finite-size charge corrections, 52 runs: 2 to 6 s each on 4 vCPUs, summing to 2.1 min.", "Its runs, timed or not, include those on the perfect crystal, and the semilocal search for the defect's structures."]}}